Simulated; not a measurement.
{"material": "amorphous SiO₂/largely crystalline HfO₂ with an oxide layer of Be, at 3.6×10¹⁴ cations/cm²", "family": "thinner and thicker dipole layers between amorphous silica and largely crystalline hafnia", "design": {"dopant": "Be", "codopant": null, "share": 50, "cations": 4}, "added_cations_1e14_per_cm2": {"Be": 3.63}, "method": "Learned potentials made this structure. NEP89 quenched the two films, and PET-MAD relaxed them, and then, with every mass set to 25 u, melted the middle of the stack at 5000 K, held it at 3200 K for 4.5 ps, cooled it to 1400 K in 9 ps and then to 100 K, and relaxed it. r²SCAN at 500 eV (PAW, Γ point, dipole correction) then relaxed it for up to 12 steps, towards 0.12 eV/Å. Atoms tagged 0 stayed where the potentials put them, and those tagged 2 moved as one body. The undoped stacks' and crystalline oxides' values were calculated beforehand in the DFT code, with the same PAW files. A threshold shift is the vacuum step of a blank, which is the same stack with a layer of HfO₂, less this stack's. The blank's layer has as many cations as this one. What HSE06 adds to the blank is taken from a blank with eight. No cell was tested for whether bonds still join the silica to the hafnia.", "check_against_measurements": "At this dose the method failed its check. With La, Al and Y, mean shifts from the blank were 0.165 V off, where predicting no shift gives 0.166, though the three came out in the measured order. From the stack with no layer, which wasn't the check's zero, they were 0.05 V off. The measured values were interpolated or scaled from other doses, and the other elements and quantities are unchecked at this one. No measured shift was compared for Be.", "limits": "There is no silicon channel, gate metal or fixed charge, and the layer was put at the interface by hand. The potentials have no explicit long-range electrostatics. PET-MAD's energies favour large dipoles more than r²SCAN's do, so it probably exaggerates differences between layers. The slab's free faces can set its gap. The melt's height is fixed by an assumed volume for each oxide, which the added thickness mostly repeats.", "note": "This is one small glass. Its step scatters from glass to glass by 0.6 to 1.2 V, depending on the layer, so only the mean of many is a prediction. A state's shares are as the DFT code divides it among the atoms, and another division would give other shares.", "zero_of_the_shifts": "The blank only adds HfO₂ to HfO₂, which should shift nothing, yet its vacuum step lies 0.21 ± 0.05 V from that of the stack with no layer, for an unknown cause. So the zero of these shifts is unsure by about that much, and those from the blank were mostly more negative than the measured ones.", "threshold_shift_of_all_cells_V": {"mean": 0.007, "standard_error": 0.064, "cells": 128, "mean_from_the_stack_with_no_layer": 0.22}, "r2SCAN": {"vacuum_step_hafnia_less_silica_eV": -2.279, "slab_gap_eV": 3.89, "highest_filled_state_shares": {"Si": 0.03, "O": 0.93, "Hf": 0.02, "Be": 0.02}, "lowest_empty_state_shares": {"Si": 0.0, "O": 0.4, "Hf": 0.6, "Be": 0.0}, "threshold_shift_V": 0.343, "largest_force_left_eV_per_angstrom": 0.087, "dopants": {"Be": {"effective_coordination_number": 3.3, "oxygen_bond_angstrom": 1.583, "share_of_its_oxygens_on_Si": 0.55, "share_of_its_oxygens_on_Hf": 0.64}}, "Si_O_Si_bridges": 44, "oxygens_on_one_Si": 8, "O_O_bonds": 0}, "structure_from_the_learned_potentials": {"cell_angstrom": [10.5, 10.5, 27.0], "elements": "Si O O O O Si Si O O O Si O Si O O Si Si O Si Si O O O O O O O Si O O Si O O O O O O O Si O Si Si O O Si O Si O O O O Si O O O O Si O O O Si O O Si O O Si O O Si Si Si O Hf Hf O O O O O O O O Hf O Hf O O O O O Hf O Hf O Hf O O O O O Hf Hf O O Hf Hf O O O O O Hf Hf O O O O Hf Hf O O O O Hf Hf O O O O Hf Hf O O Hf Hf O Hf Hf O O O Hf O Be O O Be O Be O Be", "tags": "00000101101101110010101010110010110000110110010101101101111000011010010022122212111111222121212112212111221211122211112212211211122222211221221111111111", "positions_angstrom": [[2.89, 8.423, 5.885], [7.888, 6.806, 6.234], [8.286, 2.009, 7.212], [9.665, 8.575, 5.737], [4.387, 8.602, 5.31], [6.924, 10.389, 13.758], [6.776, 9.222, 8.767], [4.121, 3.436, 9.842], [0.158, 3.672, 15.992], [8.072, 8.752, 7.903], [10.015, 0.675, 13.176], [10.313, 5.985, 10.594], [1.938, 3.24, 6.952], [7.142, 10.319, 9.896], [0.65, 5.282, 13.005], [9.244, 4.985, 9.91], [1.843, 8.073, 8.426], [3.144, 2.26, 6.473], [10.39, 6.478, 12.155], [1.388, 6.0, 6.427], [6.111, 2.06, 10.553], [4.971, 0.527, 5.72], [0.545, 7.9, 12.202], [1.742, 9.541, 5.528], [7.216, 3.248, 15.876], [8.966, 5.626, 8.422], [7.903, 5.008, 10.816], [7.654, 5.49, 12.357], [0.643, 9.047, 7.885], [0.4, 2.81, 6.648], [0.006, 1.974, 10.231], [2.182, 4.626, 6.189], [4.398, 8.088, 11.881], [7.552, 4.271, 13.372], [7.006, 9.18, 5.475], [5.868, 2.868, 6.164], [1.496, 6.551, 7.959], [10.315, 5.756, 6.13], [5.56, 7.673, 12.939], [5.75, 8.172, 9.647], [8.16, 8.385, 6.309], [6.002, 0.5, 10.895], [6.228, 0.58, 12.478], [10.125, 0.452, 6.258], [8.85, 5.644, 6.798], [1.626, 2.063, 10.52], [0.329, 9.528, 6.347], [2.751, 8.288, 9.834], [4.987, 1.571, 8.224], [9.828, 3.452, 9.978], [4.777, 7.249, 14.292], [9.874, 1.693, 7.229], [9.93, 1.244, 11.594], [4.573, 10.286, 10.526], [2.157, 7.042, 5.45], [6.585, 8.82, 13.454], [4.314, 8.657, 10.353], [2.274, 4.447, 11.181], [8.537, 0.08, 13.626], [5.635, 9.435, 7.64], [4.702, 1.822, 6.631], [6.578, 3.609, 8.526], [3.113, 8.473, 7.502], [2.031, 4.517, 12.773], [0.738, 10.185, 13.473], [1.97, 3.516, 8.537], [2.522, 3.341, 10.035], [10.328, 1.296, 8.714], [8.047, 4.34, 6.334], [5.443, 2.73, 9.282], [7.188, 3.207, 7.056], [5.518, 9.542, 6.027], [3.484, 2.13, 19.862], [10.483, 0.659, 21.255], [1.641, 7.607, 16.279], [6.979, 2.129, 19.867], [5.228, 4.617, 21.632], [5.234, 7.058, 21.683], [3.343, 6.254, 15.981], [5.235, 9.866, 21.628], [2.228, 3.093, 13.597], [6.322, 6.4, 12.351], [1.695, 9.118, 17.925], [3.607, 10.09, 17.547], [3.229, 1.106, 16.158], [0.089, 4.932, 17.598], [10.48, 4.657, 19.675], [10.478, 7.381, 19.87], [10.489, 9.908, 19.671], [5.343, 0.747, 17.617], [1.736, 9.864, 21.626], [5.235, 7.37, 16.316], [3.481, 4.658, 19.677], [3.359, 4.884, 17.544], [10.481, 2.132, 19.869], [7.001, 4.752, 17.48], [10.451, 6.328, 16.067], [3.482, 7.378, 19.873], [8.729, 4.617, 21.631], [8.822, 3.438, 17.919], [6.986, 7.377, 19.864], [5.042, 2.17, 16.114], [8.7, 7.334, 16.434], [10.323, 8.78, 16.075], [1.736, 1.805, 21.679], [3.484, 0.659, 21.254], [9.093, 2.348, 16.131], [8.728, 7.061, 21.69], [0.488, 1.211, 16.734], [10.173, 1.891, 14.318], [6.986, 8.577, 16.12], [3.488, 9.903, 19.672], [6.982, 5.911, 21.259], [8.73, 3.247, 20.157], [5.22, 3.42, 17.782], [5.171, 3.32, 14.401], [1.754, 3.604, 18.068], [1.736, 6.179, 17.871], [6.981, 0.661, 21.258], [8.731, 8.497, 20.155], [5.252, 8.726, 18.043], [1.729, 4.613, 21.631], [8.736, 9.87, 21.623], [7.049, 6.096, 15.954], [1.612, 2.335, 15.428], [1.731, 8.494, 20.155], [8.698, 5.971, 17.893], [8.534, 0.704, 17.177], [6.348, 0.586, 15.151], [5.229, 1.81, 21.685], [5.231, 3.249, 20.157], [5.235, 8.495, 20.156], [1.725, 7.056, 21.685], [6.982, 9.907, 19.674], [10.477, 5.909, 21.26], [6.924, 10.009, 17.484], [3.26, 5.273, 13.55], [1.732, 3.247, 20.155], [3.479, 5.909, 21.262], [2.014, 7.729, 14.32], [8.73, 1.81, 21.684], [6.983, 4.655, 19.676], [10.318, 10.063, 17.56], [8.675, 8.735, 18.05], [3.258, 6.681, 14.319], [3.264, 3.605, 15.883], [8.884, 6.478, 12.785], [6.654, 3.731, 14.389], [3.583, 8.72, 16.213], [3.753, 3.972, 14.353], [5.228, 5.924, 17.736], [1.155, 8.682, 13.329]]}, "structure_after_r2SCAN": {"cell_angstrom": [10.5, 10.5, 27.0], "elements": "Si O O O O Si Si O O O Si O Si O O Si Si O Si Si O O O O O O O Si O O Si O O O O O O O Si O Si Si O O Si O Si O O O O Si O O O O Si O O O Si O O Si O O Si O O Si Si Si O Hf Hf O O O O O O O O Hf O Hf O O O O O Hf O Hf O Hf O O O O O Hf Hf O O Hf Hf O O O O O Hf Hf O O O O Hf Hf O O O O Hf Hf O O O O Hf Hf O O Hf Hf O Hf Hf O O O Hf O Be O O Be O Be O Be", "tags": "00000101101101110010101010110010110000110110010101101101111000011010010022122212111111222121212112212111221211122211112212211211122222211221221111111111", "positions_angstrom": [[2.89, 8.423, 5.885], [7.888, 6.806, 6.234], [8.286, 2.009, 7.212], [9.665, 8.575, 5.737], [4.387, 8.602, 5.31], [6.973, 10.265, 13.654], [6.776, 9.222, 8.767], [4.121, 3.428, 9.87], [0.077, 3.644, 15.789], [8.072, 8.752, 7.903], [10.025, 0.632, 13.066], [10.248, 6.014, 10.604], [1.938, 3.24, 6.952], [7.144, 10.327, 9.883], [0.634, 5.34, 12.979], [9.25, 4.972, 9.887], [1.843, 8.073, 8.426], [3.144, 2.26, 6.473], [10.278, 6.491, 12.16], [1.388, 6.0, 6.427], [6.108, 2.063, 10.552], [4.971, 0.527, 5.72], [0.305, 7.965, 12.226], [1.742, 9.541, 5.528], [7.094, 3.137, 15.696], [8.966, 5.626, 8.422], [7.882, 4.949, 10.739], [7.589, 5.378, 12.275], [0.643, 9.047, 7.885], [0.4, 2.81, 6.648], [0.025, 1.974, 10.202], [2.182, 4.626, 6.189], [4.373, 8.06, 11.814], [7.473, 4.102, 13.21], [7.006, 9.18, 5.475], [5.868, 2.868, 6.164], [1.496, 6.551, 7.959], [10.315, 5.756, 6.13], [5.565, 7.6, 12.8], [5.75, 8.177, 9.64], [8.16, 8.385, 6.309], [6.004, 0.501, 10.871], [6.264, 0.554, 12.45], [10.125, 0.452, 6.258], [8.85, 5.644, 6.798], [1.641, 2.056, 10.526], [0.329, 9.528, 6.347], [2.734, 8.304, 9.83], [4.987, 1.571, 8.224], [9.878, 3.463, 9.97], [4.774, 7.222, 14.154], [9.874, 1.693, 7.229], [9.91, 1.189, 11.506], [4.569, 10.294, 10.511], [2.157, 7.042, 5.45], [6.651, 8.717, 13.25], [4.305, 8.671, 10.311], [2.188, 4.505, 11.073], [8.587, -0.035, 13.552], [5.635, 9.435, 7.64], [4.702, 1.822, 6.631], [6.578, 3.609, 8.526], [3.113, 8.473, 7.502], [1.985, 4.56, 12.662], [0.81, 10.231, 13.398], [1.97, 3.516, 8.537], [2.518, 3.338, 10.019], [10.328, 1.296, 8.714], [8.047, 4.34, 6.334], [5.441, 2.734, 9.279], [7.188, 3.207, 7.056], [5.518, 9.542, 6.027], [3.42, 2.098, 19.626], [10.419, 0.628, 21.019], [1.592, 7.567, 16.074], [6.915, 2.098, 19.63], [5.164, 4.585, 21.396], [5.17, 7.026, 21.446], [3.293, 6.223, 15.797], [5.171, 9.835, 21.392], [2.18, 3.113, 13.45], [6.252, 6.279, 12.231], [1.632, 9.066, 17.696], [3.538, 10.054, 17.324], [3.148, 1.07, 15.972], [0.025, 4.904, 17.368], [10.416, 4.626, 19.438], [10.414, 7.349, 19.633], [10.424, 9.877, 19.434], [5.27, 0.708, 17.411], [1.672, 9.832, 21.39], [5.189, 7.322, 16.15], [3.416, 4.626, 19.44], [3.303, 4.852, 17.333], [10.417, 2.1, 19.632], [6.941, 4.698, 17.258], [10.416, 6.289, 15.847], [3.417, 7.347, 19.636], [8.665, 4.585, 21.394], [8.754, 3.406, 17.694], [6.922, 7.345, 19.627], [4.956, 2.142, 15.96], [8.648, 7.271, 16.182], [10.272, 8.74, 15.83], [1.671, 1.774, 21.442], [3.42, 0.628, 21.017], [9.026, 2.292, 15.938], [8.663, 7.03, 21.453], [0.406, 1.179, 16.539], [10.125, 1.89, 14.15], [6.935, 8.488, 15.895], [3.423, 9.872, 19.435], [6.918, 5.879, 21.023], [8.666, 3.215, 19.921], [5.146, 3.382, 17.603], [5.077, 3.137, 14.153], [1.699, 3.545, 17.822], [1.676, 6.138, 17.666], [6.916, 0.63, 21.021], [8.667, 8.465, 19.918], [5.207, 8.695, 17.816], [1.665, 4.582, 21.394], [8.671, 9.838, 21.386], [6.982, 6.01, 15.741], [1.547, 2.31, 15.27], [1.667, 8.463, 19.918], [8.64, 5.932, 17.655], [8.487, 0.662, 17.007], [6.398, 0.421, 15.073], [5.165, 1.778, 21.448], [5.166, 3.218, 19.921], [5.17, 8.463, 19.919], [1.661, 7.024, 21.448], [6.918, 9.875, 19.438], [10.412, 5.878, 21.024], [6.86, 9.981, 17.196], [3.274, 5.246, 13.396], [1.668, 3.216, 19.918], [3.414, 5.877, 21.026], [2.016, 7.706, 14.131], [8.665, 1.778, 21.448], [6.918, 4.623, 19.439], [10.246, 10.006, 17.324], [8.618, 8.682, 17.801], [3.26, 6.653, 14.156], [3.246, 3.568, 15.694], [8.784, 6.359, 12.809], [6.554, 3.536, 14.185], [3.545, 8.688, 16.005], [3.686, 3.862, 14.129], [5.176, 5.871, 17.55], [1.126, 8.704, 13.236]]}, "run_times": ["melt and quench of 2 cells with the learned potential PET-MAD, 64 runs (152 atoms): 2,042 to 4,110 s each on 4 vCPUs (AMD EPYC, Intel Xeon).", "r²SCAN relaxation, 128 runs (152 atoms): 95 to 919 s each on 16 vCPUs (AMD EPYC, Intel Xeon).", "HSE06 single point, 4 runs (152 atoms): 384 to 696 s each on 16 vCPUs (AMD EPYC, Intel Xeon)."]}